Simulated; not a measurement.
{"formula": "MgZr4Rh", "space_group": "P4/mmm", "property": "optical response and colour of a metal", "method": {"name": "r²SCAN", "program": "dft", "known_error": "In our tests on 21 metals, its reflectance near 633 nm missed the measured one by 4 percentage points in the median, but by 19 to 28 in copper, TiN and AuAl₂, and in an earlier test by 38 in VN."}, "notes": ["The spectrum is that of independent particles, without local fields or spin–orbit coupling. The free electrons' damping isn't calculated, but taken as 0.1 eV. The transitions between bands are smeared by 0.1 eV, and their lifetimes, which would smooth peaks and dips, are left out.", "A reflectance is a flat surface's at normal incidence, and the colour is that of its mirror reflection in daylight. They and ε are means over polarisations. The film is free-standing and has that mean ε, and the sunlight is AM1.5G. The sphere is far smaller than the wavelength, and a value for a range is a mean over photon energy.", "The lowest plasmon is taken as the first energy at which ε₁ rises through zero with an ε₂ under 2, or under 5 if that zero is sharp. The strongest peak of energy loss can lie far higher. Over 8 eV ε₁ often grazes zero, so the plasmon can be many eV wide, and another zero could have counted. Its energy hasn't been tested against measurement."], "structure": {"cell": {"a": 3.294, "c": 11.772}, "sites": [["Mg", "1a", 0, 0, 0], ["Zr", "2g", 0, 0, 0.361], ["Zr", "2h", 0.5, 0.5, 0.1852], ["Rh", "1d", 0.5, 0.5, 0.5]], "relaxed_in": "r²SCAN", "starting_structure": "a calculated one from the Open Quantum Materials Database"}, "values": {"unscreened_plasma_energy_of_free_electrons_eV": 3.52, "least_unscreened_plasma_energy_over_polarisations_eV": 2.34, "polarisation_of_plasmon_and_onset": "across c", "lowest_plasmon_eV": 11.88, "interband_onset_eV": null, "reflectance_percent": {"450 nm": 55, "550 nm": 60, "633 nm": 62, "650 nm": 62}, "permittivity_at_633_nm": {"ε1": -4.4, "ε2": 28}, "interband_ε2": {"0.5 eV": 55, "0.75 eV": 50, "1 eV": 45, "1.25 eV": 36, "1.5 eV": 27, "2 eV": 26, "3 eV": 14, "5 eV": 8.7}, "plasmonic_quality_−ε1/ε2_at_633_nm": 0.16, "colour_CIELAB": {"L*": 82, "a*": -2, "b*": 4, "C*": 5}, "sunlight_absorbed_by_an_opaque_piece_percent": 39, "daylight_through_a_10_nm_film_percent": 18, "width_of_hyperbolic_range_eV": 0.0, "absorption_of_a_small_sphere_in_water_um2_per_um3": {"400 to 700 nm": 15, "700 to 1350 nm": 4.2}, "mean_interband_ε2_from_800_to_2500_nm": 43}, "ground_state": {"method": "r²SCAN", "program": "dft", "energy_above_hull_meV_per_atom": 12, "magnetic_order": "none"}, "notes_on_the_results": {"notes": ["The free electrons' plasma energy is 3.52 eV (4.0 across c and 2.3 along c). The plasmon is given for light polarised across c, where the crystal conducts best. That polarisation's ε₁ first rises through zero at 0.74 eV, but with an ε₂ of 49 that is too damped to count as a plasmon. The lowest zero that is sharp, or has little loss, is the plasmon at 11.88 eV.", "For light polarised across c, the ε₂ of the transitions between bands is already over 1 at 0.3 eV, the lowest energy that is looked at, so no onset is given. A clear window, in which it stays under 1 just above the plasmon, is looked for only where the plasmon lies under 5 eV.", "At 633 nm, depending on the polarisation, it reflects 63% across c and 60% along c, a contrast of 3 points.", "The absorption of a small sphere of it in water has no strong, clear peak between 0.5 and 5 eV, but rises to 61 μm² per μm³ by 5 eV. The sphere's plasmon needs ε₁ near −3.5 and a small ε₂.", "From 1.45 eV to 1.87 eV, ε₁ is negative for one polarisation and positive for another, and that is the widest of several such stretches. But to count as hyperbolic it has to be larger in size than ε₂ in both, and no such range is 0.05 eV wide. Within that stretch it comes nearest at 1.70 eV, where ε is 8.1 + 30i across c and −8.9 + 31i along c."]}, "run_times": {"this_property": ["r²SCAN single point with independent-particle optics (6 atoms, 484 k-points, 242-point k-mesh for the optics, 101 bands, k·p interpolation between the k-points): 47 s on 4 vCPUs (AMD EPYC)."]}}